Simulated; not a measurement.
{"formula": "YAlSe3", "space_group": "Pm", "property": "effective masses", "method": {"name": "r²SCAN+rVV10 without spin–orbit coupling or phonons, as the bare bands' conductivity masses, averaged over each edge's carriers at 300 K", "program": "The DFT code and BoltzTraP2 26.3.1", "known_error": "In our tests against HSE06 with spin–orbit coupling, r²SCAN's mean masses were 8% off for the electrons of 12 semiconductors and 13% off for the holes of nine, which were mostly too light."}, "notes": ["A carrier's mass is the harmonic mean over directions.", "The distance to the next band is the least at one k-point, among the states within 0.1 eV of the edge.", "Coordinates of k are in the reciprocal axes of the conventional cell.", "The remaining notes are on the crystal's structure and ground state.", "The gap in r²SCAN+rVV10 is typically 20 to 30% too narrow, by our tests."], "values": {"electron_mass_mₑ": 0.56, "electron_masses_by_direction_mₑ": {"along b": 0.27, "at 8° from c": 0.96, "at 8° from the normal to the bc plane": 1.6}, "electron_density_of_states_mass_mₑ": 0.67, "effective_density_of_conduction_states_at_300_K_per_cm3": 1.4e+19, "conduction_bottom_at": "Γ", "distance_to_the_next_conduction_band_eV": 0.76, "hole_mass_mₑ": 0.97, "hole_masses_by_direction_mₑ": {"along b": 0.73, "at 20° from [10−1]": 0.82, "along [101]": 2.0}, "hole_density_of_states_mass_mₑ": 1.9, "effective_density_of_valence_states_at_300_K_per_cm3": 6.4e+19, "valence_top_at": "near k = (0, 0.15, 0)", "distance_to_the_next_valence_band_eV": 0.0}, "structure": {"cell": {"a": 7.256, "b": 3.887, "c": 10.224, "beta": 105.87}, "sites": [["Y", "1a", 0, 0, 0], ["Y", "1a", 0.0009, 0, 0.3758], ["Al", "1b", 0.2121, 0.5, 0.6527], ["Al", "1b", 0.5685, 0.5, 0.0159], ["Se", "1a", 0.3619, 0, 0.5849], ["Se", "1a", 0.6326, 0, 0.1611], ["Se", "1b", 0.127, 0.5, 0.2147], ["Se", "1b", 0.2325, 0.5, 0.8936], ["Se", "1b", 0.7407, 0.5, 0.8547], ["Se", "1b", 0.8812, 0.5, 0.5307]], "relaxed_in": "r²SCAN+rVV10", "starting_structure": "a calculated one from the Alexandria database"}, "ground_state": {"method": "r²SCAN+rVV10", "program": "dft", "energy_above_hull_meV_per_atom": 25, "magnetic_order": "none"}, "run_times": {"this_property": ["r²SCAN+rVV10 single point with band energies, 6 runs (10 atoms, 36 k-points): from 11 s (bands at 55 k-points) to 23 s (bands at 320 k-points) on 16 vCPUs (AMD EPYC), summing to 1.9 min.", "BoltzTraP2, band interpolation and Boltzmann transport (10 atoms, 4 bands, 727 irreducible k-points): 32 s on 4 vCPUs (AMD EPYC).", "Together these used 32 vCPU-minutes."]}}